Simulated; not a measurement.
{"formula": "Sr4N2BrCl", "space_group": "P2/m", "property": "electric field gradients and quadrupole couplings", "method": {"name": "r²SCAN", "program": "dft", "known_error": "In our tests on 74 crystals, 83 quadrupole couplings of various elements lay typically 10% from the measured ones, and within 25% four times in five, though small ones can be far off."}, "notes": ["The gradients are for atoms at rest. Vzz is the tensor's principal value of largest size. A coupling is the size of eQVzz/h, for the isotope's tabulated quadrupole moment Q (Stone, IAEA, INDC(NDS)-0833, 2021). A site's number counts its element's sites in the structure's order.", "The remaining notes are on the crystal's structure and ground state.", "The gap in r²SCAN is typically 20 to 30% too narrow, by our tests."], "structure": {"cell": {"a": 6.772, "b": 3.912, "c": 7.537, "beta": 107.48}, "sites": [["Sr", "2m", 0.2733, 0, 0.8153], ["Sr", "2n", 0.231, 0.5, 0.187], ["N", "1a", 0, 0, 0], ["N", "1e", 0.5, 0.5, 0], ["Br", "1f", 0, 0.5, 0.5], ["Cl", "1g", 0.5, 0, 0.5]], "relaxed_in": "r²SCAN", "starting_structure": "a calculated one from the Materials Project"}, "values": {"sites": {"Sr1": {"Vzz_1e21_V_per_m2": 3.21, "asymmetry": 0.29, "isotope": "87Sr", "quadrupole_coupling_size_MHz": 23.7, "highest_NQR_line_MHz": 3.92}, "Sr2": {"Vzz_1e21_V_per_m2": 2.9, "asymmetry": 0.34, "isotope": "87Sr", "quadrupole_coupling_size_MHz": 21.4, "highest_NQR_line_MHz": 3.53}, "N1": {"Vzz_1e21_V_per_m2": 1.09, "asymmetry": 0.03, "isotope": "14N", "quadrupole_coupling_size_MHz": 0.539, "highest_NQR_line_MHz": 0.408}, "N2": {"Vzz_1e21_V_per_m2": 1.08, "asymmetry": 0.04, "isotope": "14N", "quadrupole_coupling_size_MHz": 0.535, "highest_NQR_line_MHz": 0.407}, "Br": {"Vzz_1e21_V_per_m2": 5.01, "asymmetry": 0.13, "isotope": "79Br", "quadrupole_coupling_size_MHz": 37.4, "highest_NQR_line_MHz": 18.7}, "Cl": {"Vzz_1e21_V_per_m2": 2.63, "asymmetry": 0.11, "Vzz_axis": "at 45° to its shortest bond (to Sr)", "isotope": "35Cl", "quadrupole_coupling_size_MHz": 5.19, "highest_NQR_line_MHz": 2.6}}}, "ground_state": {"method": "r²SCAN", "program": "dft", "energy_above_hull_meV_per_atom": 4, "magnetic_order": "none"}, "notes_on_the_results": {"notes": ["By Löwdin's projections, Cl's p orbital along the axis of Vzz holds 1.79 electrons, and the two across it 1.84 each on average. These counts move charge from anions to cations, so they compare only between sites with like neighbours, and to about 0.03 electron. In our tests an imbalance of under 0.2 electron followed the gradient poorly."]}, "run_times": {"this_property": ["r²SCAN single point with electric field gradients (8 atoms, 210 k-points): 11 s on 4 vCPUs (Intel Xeon).", "r²SCAN single point (8 atoms, 210 k-points): 16 s on 4 vCPUs (Intel Xeon).", "Together these used 1.8 vCPU-minutes."]}}